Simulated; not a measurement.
{"formula": "BiCr2TaO8", "space_group": "Cmmm", "property": "orbital make-up of the electronic states", "method": {"name": "r²SCAN+U (U = 1 eV on Cr), with Löwdin's projections of the states", "program": "our DFT code", "known_error": "In our tests on eleven compounds of Cr to Ni, VASP's U, which acts on other orbitals than our DFT code's, gave the d states 1 to 9 points more of the valence edge, in one made the lowest empty state another band's, and moved the d states' centre up by up to 0.4 eV and the anion's p down by up to 0.6 in the five where those were compared, while another choice of orbitals often changes a share by 10 to 60% of itself."}, "notes": ["Our DFT code projects the states on free atoms' orbitals, made orthogonal by Löwdin's method, and our own script averages over energy, so counts and shares are approximate.", "A shell's centre is the mean energy of the middle 80% of its filled states, over all its element's atoms, and its marks are the means around their 10% and 90% points. Its count includes its share of the bonds, so a formally empty shell has one too.", "What a shell has below the lowest energy that is counted, as in the 2s bands of N, O and F, is left out, so its count can be short.", "Energies are from the valence-band top, and states are counted down to −12 eV, or −17 for Bi 6s. A shell may have gaps between its marks, so its centre is a mean and needn't be a level. Weight in a distant band can pull a mark far out, and the centre too.", "The U lowers the filled states of the shell that it acts on and raises the empty ones, so these figures depend on its size.", "The shares of the highest filled and the lowest empty state are means over any states that are degenerate with them. Those within 0.3 eV can differ, since a flatter band nearby can outweigh that state.", "The rest of the states lies in shells that aren't named, such as most elements' outer s, or in no orbital, as between the atoms. Most metals' empty p shells aren't projected on, so their neighbours' counts and shares take in part of that weight.", "These states are calculated without spin–orbit coupling, which would split Bi 6p and Ta 5d.", "The remaining notes are on the crystal's structure and ground state.", "In our tests on oxides, the gap in r²SCAN with a U missed measured ones by 0.5 eV on average, and was about as often too wide as too narrow.", "r²SCAN+U can choose the wrong magnetic order, or give one to a crystal that really has none."], "caution": "The crystal's structure or ground state is in some doubt; see the notes after the results.", "values": {"filled_shells": {"Bi 6s": {"electrons_per_atom": 1.0, "centre_eV": -9.88, "lower_mark_eV": -10.4, "upper_mark_eV": -5.0}, "Bi 6p": {"electrons_per_atom": 1.1, "centre_eV": -5.38, "lower_mark_eV": -6.6, "upper_mark_eV": -2.8}, "Cr 3d": {"electrons_per_atom": 4.0, "centre_eV": -2.32, "lower_mark_eV": -5.3, "upper_mark_eV": -0.4}, "Ta 5d": {"electrons_per_atom": 2.3, "centre_eV": -4.79, "lower_mark_eV": -6.4, "upper_mark_eV": -2.3}, "O 2p": {"electrons_per_atom": 5.0, "centre_eV": -3.46, "lower_mark_eV": -5.9, "upper_mark_eV": -1.4}}, "shares_within_0.3_eV_of_the_valence_band_top_percent": {"Cr 3d": 49, "O 2p": 46, "Ta 5d": 1, "Bi 6p": 1, "the rest": 3}, "shares_within_0.3_eV_of_the_conduction_band_bottom_percent": {"O 2p": 36, "Bi 6s": 27, "Ta 5d": 15, "Cr 3d": 13, "the rest": 8}, "shares_of_the_highest_filled_state_percent": {"Cr 3d": 50, "O 2p": 47, "the rest": 3}, "shares_of_the_lowest_empty_state_percent": {"O 2p": 34, "Bi 6s": 29, "Cr 3d": 16, "Ta 5d": 13, "the rest": 8}}, "structure": {"cell": {"a": 6.494, "b": 6.612, "c": 6.325}, "sites": [["Bi", "2a", 0, 0, 0], ["Cr", "4l", 0, 0.5, 0.259], ["Ta", "2d", 0, 0, 0.5], ["O", "4g", 0.3167, 0, 0], ["O", "4h", 0.3047, 0, 0.5], ["O", "8n", 0, 0.201, 0.266]], "relaxed_in": "r²SCAN+U (U = 1 eV on Cr)", "starting_structure": "a calculated one from the Alexandria database"}, "ground_state": {"method": "r²SCAN+U", "program": "our DFT code", "energy_above_hull_meV_per_atom": 116, "magnetic_order": "antiferromagnetic"}, "notes_on_the_results": {"notes": ["The remaining notes are on the crystal's structure and ground state.", "The electrons with a U may settle in several states, and this is the lowest that a search found in this cell."]}, "run_times": {"this_property": ["Our DFT code, r²SCAN+U single point with density of states (24 atoms, 5×5×5 k-mesh, 10×10×10 k-mesh for the density of states, spin-polarised): 60 s on 16 vCPUs (AMD EPYC)."]}}